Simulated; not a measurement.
{"formula": "Mg3Au2In3", "space_group": "P-62m", "property": "optical response and colour of a metal", "method": {"name": "r²SCAN", "program": "dft", "known_error": "In our tests on 21 metals, its reflectance near 633 nm missed the measured one by 4 percentage points in the median, but by 19 to 28 in copper, TiN and AuAl₂, and in an earlier test by 38 in VN."}, "notes": ["The spectrum is that of independent particles, without local fields or spin–orbit coupling. The free electrons' damping isn't calculated, but taken as 0.1 eV. The transitions between bands are smeared by 0.1 eV, and their lifetimes, which would smooth peaks and dips, are left out.", "A reflectance is a flat surface's at normal incidence, and the colour is that of its mirror reflection in daylight. They and ε are means over polarisations. The film is free-standing and has that mean ε, and the sunlight is AM1.5G. The sphere is far smaller than the wavelength, and a value for a range is a mean over photon energy.", "r²SCAN puts the filled d bands of Au too high, so any transitions from them begin too low, in a true metal by some tenths of an eV.", "The lowest plasmon is taken as the first energy at which ε₁ rises through zero with an ε₂ under 2, or under 5 if that zero is sharp. The strongest peak of energy loss can lie far higher. Over 8 eV ε₁ often grazes zero, so the plasmon can be many eV wide, and another zero could have counted. Its energy hasn't been tested against measurement."], "structure": {"cell": {"a": 7.611, "c": 3.289}, "sites": [["Mg", "3f", 0.4085, 0, 0], ["Au", "2d", "1/3", "2/3", 0.5], ["In", "3g", 0.7604, 0, 0.5]], "relaxed_in": "r²SCAN", "starting_structure": "a guess, made by putting other elements into another crystal's structure, and relaxing or resizing it with learned potentials"}, "values": {"unscreened_plasma_energy_of_free_electrons_eV": 7.01, "least_unscreened_plasma_energy_over_polarisations_eV": 6.76, "polarisation_of_plasmon_and_onset": "none, as they are those of the mean ε", "lowest_plasmon_eV": 10.66, "interband_onset_eV": null, "reflectance_percent": {"450 nm": 83, "550 nm": 83, "633 nm": 85, "650 nm": 85}, "permittivity_at_633_nm": {"ε1": -32, "ε2": 18}, "interband_ε2": {"0.5 eV": 144, "0.75 eV": 73, "1 eV": 56, "1.25 eV": 54, "1.5 eV": 42, "2 eV": 16, "3 eV": 6.4, "5 eV": 1.8}, "plasmonic_quality_−ε1/ε2_at_633_nm": 1.8, "colour_CIELAB": {"L*": 93, "a*": 1, "b*": 1, "C*": 1}, "sunlight_absorbed_by_an_opaque_piece_percent": 16, "daylight_through_a_10_nm_film_percent": 18, "width_of_hyperbolic_range_eV": 0.0, "absorption_of_a_small_sphere_in_water_um2_per_um3": {"400 to 700 nm": 8.3, "700 to 1350 nm": 1.6}, "mean_interband_ε2_from_800_to_2500_nm": 66}, "ground_state": {"method": "r²SCAN", "program": "dft", "energy_above_hull_meV_per_atom": 22, "magnetic_order": "none"}, "notes_on_the_results": {"notes": ["The free electrons' plasma energy is 7.01 eV (6.8 across c and 7.5 along c). With the transitions between bands, the lowest plasmon lies at 10.66 eV, where the mean ε₁ rises through zero and ε₂, with the free electrons' part, is 0.87.", "The mean ε₂ of the transitions between bands is already over 1 at 0.3 eV, the lowest energy that is looked at, so no onset is given. A clear window, in which it stays under 1 just above the plasmon, is looked for only where the plasmon lies under 5 eV.", "At 633 nm, depending on the polarisation, it reflects 86% across c and 83% along c, a contrast of 2 points by the unrounded values.", "The absorption of a small sphere of it in water has no strong, clear peak between 0.5 and 5 eV, but rises to 274 μm² per μm³ by 5 eV. The sphere's plasmon needs ε₁ near −3.5 and a small ε₂."]}, "run_times": {"this_property": ["r²SCAN single point with independent-particle optics (8 atoms, 468 k-points, 104 bands, k·p interpolation between the k-points): 63 s on 4 vCPUs (AMD EPYC)."]}}